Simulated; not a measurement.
{"formula": "Sc4RhPd2Au", "space_group": "R-3m", "property": "plasma frequency and Fermi velocity", "method": {"name": "r²SCAN", "program": "The DFT code and BoltzTraP2 26.3.1", "known_error": "In our tests on 28 metals, its plasma frequencies missed the measured ones by 13% in the median and were mostly too high, most of all in the magnets Fe and FeSn, at 1.7 and 2.6 times the measured."}, "notes": ["BoltzTraP2 interpolated the bands from 396 irreducible k-points. The sums over the Fermi surface are at 300 K, without spin–orbit coupling. The plasma frequency is Drude's, unscreened. All electrons are taken to have one mean free path λ, which isn't calculated. Correlations that make electrons heavier are left out."], "structure": {"cell": {"a": 4.659, "c": 22.918}, "sites": [["Sc", "6c", 0, 0, 0.1213], ["Sc", "6c", 0, 0, 0.3724], ["Rh", "3a", 0, 0, 0], ["Pd", "6c", 0, 0, 0.2521], ["Au", "3b", 0, 0, 0.5]], "relaxed_in": "r²SCAN", "starting_structure": "a calculated one from the Alexandria database"}, "values": {"plasma_frequency_eV": 5.47, "rms_fermi_velocity_1e5_m_per_s": 5.95, "resistivity_times_mean_free_path_1e-16_ohm_m2": 10.4, "lowest_plasma_frequency_eV": 5.38, "highest_plasma_frequency_eV": 5.51, "resistivity_times_mean_free_path_along_best_axis_1e-16_ohm_m2": 10.2, "resistivity_times_mean_free_path_along_worst_axis_1e-16_ohm_m2": 10.6}, "ground_state": {"method": "r²SCAN", "program": "dft", "energy_above_hull_meV_per_atom": 14, "magnetic_order": "none"}, "notes_on_the_results": {"notes": ["The plasma frequency is 5.51 eV in the ab plane and 5.38 along c, with a root mean square of 5.47. On their own k-mesh, these sums have 0.58 states per eV and atom at the Fermi level.", "The resistivity times λ is 10.2 × 10⁻¹⁶ Ω m² in the ab plane and 10.6 along c, with a harmonic mean of 10.4."]}, "run_times": {"this_property": ["r²SCAN single point with band energies, 2 runs (8 atoms, 338 k-points): 15 s (bands at 58 k-points) and 21 s (bands at 144 k-points) on 4 vCPUs (AMD EPYC).", "r²SCAN single point with band energies, 3 runs (8 atoms, 338 k-points): from 13 s (bands at 396 k-points) to 15 s (bands at 320 k-points) on 16 vCPUs (AMD EPYC), summing to 42 s.", "BoltzTraP2, band interpolation and Boltzmann transport, 3 runs (8 atoms): from 6 s (4 bands, 58 irreducible k-points) to 7 s (5 bands, 144 irreducible k-points) on 4 vCPUs (AMD EPYC), summing to 19 s.", "Together these used 15 vCPU-minutes."]}}